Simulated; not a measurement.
{"material": "P4₁2₁2 SiO₂(001) on Im-3m W(100)", "what": "A dielectric film's permittivity, and the inverse capacitance of its ideal interface, calculated in r²SCAN+rVV10", "check_against_measurements": "The interface capacitance from this method failed its check against measurements, so it is only an ideal, abrupt interface's and shouldn't be taken for a real device's. On six measured capacitors it did worse than guessing, being about 60 m²/F too low for two of amorphous Al₂O₃, for which sapphire stood in, and from 7 too low to 9 too high for the others. The permittivities were far better than guessing, but also missed the bars that were set beforehand: the static one through a few crystals with soft modes, and the electronic one narrowly.", "cell": {"method": "Both lattices are from r²SCAN+rVV10 in VASP, and the electrode is strained to fit the film. This is the pair's smallest fit, whose faces needn't be those that would grow. The learned potential PET-MAD, with D3's dispersion, relaxed 32 placings and chose the endings and how the two lie. r²SCAN+rVV10 in our DFT code then relaxed the stack to 0.01 eV/Å, within any symmetry that it nearly had, and with the electrode's last 3 Å held where that potential left it. The DFT runs have no spin. It wasn't searched for unstable modes, and nothing tests whether the two would react.", "film": {"bulk_lattice_lengths_A": [4.954, 4.954, 6.855], "atoms": 90, "thickness_between_outer_atoms_A": 25.6, "plane_at_the_interface_before_relaxing": "2 O"}, "electrode": {"bulk_lattice_lengths_A": [3.159, 3.159, 3.159], "atoms": 35, "thickness_between_outer_atoms_A": 9.5, "plane_at_the_interface_before_relaxing": "5 W", "strain_in_the_plane": "−0.8% and −0.8%"}, "shortest_distance_across": "2.01 Å, from the electrode's W to the film's O"}, "definitions": "The permittivity is along the film's normal. For a film of thickness t, 1/C per area is t/(ε ε₀) plus this one interface's inverse capacitance, and a capacitor's other interface adds its own. t counts from where the film would begin if all its atoms had the density of its middle, and each Å by which that plane is moved into the film adds 11.29/ε m²/F. A negative value only means that the film acts thinner than t. The added oxide thickness is the same quantity in Å of SiO₂. The electrode's imperfect screening is included. A small part of that, the Fermi level's rise within its bands, was worked out from its levels outside the program. Here t counts from 1.08 Å above the electrode's highest atom. Our DFT code's own output counts t from the input's dielectric_boundary, midway between the two sides, and lacks that small part, so it prints another value.", "with_relaxed_ions": {"method": "r²SCAN+rVV10, on 4×4 k-points with 0.15 eV of Gaussian smearing. A charged sheet over the film draws in 3×10¹² electrons per cm², and the values come from a straight line through the potential's change in the film. The ions relax in its field, at 0 K, with the film free along its normal and in shear but clamped in its plane. Constant forces cancel those that the first relaxation left.", "program": "Our DFT code (PAW, 500 eV)", "known_error": "The permittivity was a median of 4% from measurements at room temperature, on 39 crystals, but four of the five measured above 30 came out 18 to 110% too high. The inverse capacitance failed its check, and in trials on about 40 stacks a thicker film, a tighter relaxation or an electrode's finer k-mesh moved it by up to 0.8 m²/F, but for one that then fell into another structure.", "errors_from_the_lines_bend_and_any_leak_alone": {"permittivity": 0.03, "inverse_capacitance_m2_per_F": 0.3}, "static_permittivity": 3.86, "inverse_interface_capacitance_m2_per_F": -2.3, "added_oxide_thickness_A": -0.8}, "with_frozen_ions": {"method": "r²SCAN+rVV10, on 4×4 k-points with 0.15 eV of Gaussian smearing. A charged sheet over the film draws in 3×10¹² electrons per cm², and the values come from a straight line through the potential's change in the film. The ions are frozen.", "program": "Our DFT code (PAW, 500 eV)", "known_error": "The permittivity was 5% too high on average, against 36 measured crystals. This inverse capacitance wasn't compared with measurements. A k-mesh twice as fine moved it by up to 0.3 m²/F on ten electrodes. VASP repeated it within 0.5 on five of the six stacks that had a value in both codes.", "errors_from_the_lines_bend_and_any_leak_alone": {"permittivity": 0.002, "inverse_capacitance_m2_per_F": 0.06}, "electronic_permittivity": 2.25, "inverse_interface_capacitance_m2_per_F": -2.1, "added_oxide_thickness_A": -0.7}, "bulk_crystal": {"method": "The dielectric response of the film's bulk crystal in r²SCAN+rVV10, along the film's normal, at 0 K and in a fixed cell", "program": "our DFT code", "known_error": "Against measurements, the electronic value was 5% too high on average (41 crystals). The static one was a median of 5% off (43), but up to 60% too high where a mode is soft, and over three times too high in rutile.", "pressure_at_this_lattice_GPa": -0.6, "static_permittivity": 3.85, "electronic_permittivity": 2.24}, "structure": {"about": "As relaxed above. The first 90 atoms are the film's.", "cell_in_the_plane_A": [[4.954, 4.954], [-4.954, 4.954]], "symbols": "O Si O O Si O O Si O O Si O O Si O O Si O O Si O O Si O O Si O O Si O O Si O O Si O O Si O O Si O O Si O O Si O O Si O O Si O O Si O O Si O O Si O O Si O O Si O O Si O O Si O O Si O O Si O O Si O O Si O O Si O W W W W W W W W W W W W W W W W W W W W W W W W W W W W W W W W W W W", "positions_A": "-1.12 5.86 40.90; -2.62 5.83 40.58; 1.13 4.61 40.82; 1.51 2.14 40.15; 1.57 3.70 39.61; 3.09 3.93 39.11; 0.61 3.79 38.31; 3.98 4.13 37.78; -1.24 5.49 37.44; -1.38 7.99 36.65; -1.54 6.47 36.18; -3.07 6.24 35.68; -0.56 6.16 34.93; 1.03 0.98 34.35; 1.19 4.46 33.97; 1.44 1.97 33.14; 1.58 3.52 32.71; 3.11 3.79 32.27; 0.62 3.82 31.44; 4.01 4.08 30.96; -1.14 5.57 30.58; -1.33 8.05 29.75; -1.51 6.51 29.32; -3.05 6.26 28.89; -0.57 6.18 28.04; 1.00 0.99 27.59; 1.16 4.43 27.15; 1.42 1.93 26.35; 1.56 3.48 25.90; 3.09 3.75 25.47; 0.61 3.75 24.62; 4.02 4.07 24.19; -1.04 5.59 23.78; -1.32 8.07 22.94; -1.47 6.51 22.52; -3.01 6.20 22.16; -0.55 6.22 21.22; -3.94 5.95 20.86; 1.11 4.43 20.27; 1.52 1.91 19.64; 1.59 3.43 19.10; 3.13 3.80 18.75; 0.59 3.53 17.82; -0.91 8.45 17.43; -1.25 6.87 16.99; 0.90 6.85 42.46; 0.56 6.13 41.17; -3.44 4.50 40.53; 0.93 6.91 39.74; -3.46 3.37 39.32; -1.92 3.33 38.82; 0.60 8.94 38.13; -0.89 3.93 37.73; 3.75 5.61 37.21; -1.04 3.12 36.34; -1.44 1.61 35.93; 1.95 6.48 35.52; -0.54 1.16 34.68; 0.94 6.00 34.36; -3.67 4.41 33.89; 1.16 6.90 33.04; -3.43 3.46 32.62; -1.88 3.57 32.18; 0.61 8.85 31.36; -0.91 4.01 30.97; 3.80 5.61 30.50; -1.22 3.13 29.65; -1.48 1.59 29.23; 1.93 6.35 28.80; -0.55 1.22 27.96; 0.96 5.97 27.57; -3.76 4.40 27.15; 1.29 6.89 26.28; -3.42 3.48 25.87; -1.87 3.71 25.46; 0.61 8.81 24.61; -0.92 4.04 24.20; 3.81 5.61 23.74; -1.34 3.14 22.93; -1.50 1.60 22.47; 1.94 6.27 22.00; -0.52 1.32 21.23; 0.97 5.97 20.75; -3.85 4.40 20.40; 1.35 6.93 19.50; -3.36 3.53 19.14; -1.85 3.91 18.77; 0.68 8.79 17.79; -1.02 3.78 17.35; -1.37 2.19 16.85; -3.78 4.46 6.00; 0.18 7.42 7.42; -3.78 4.45 9.05; 0.18 7.42 10.62; -3.78 4.43 12.18; 0.21 7.43 13.82; 2.45 6.46 15.34; 0.18 2.48 6.00; 4.14 5.44 7.42; 0.18 2.47 9.04; 4.15 5.44 10.63; 0.19 2.48 12.20; 4.18 5.44 13.80; -3.80 4.34 15.33; 3.15 3.47 6.00; -2.79 6.43 7.42; 3.15 3.46 9.05; -2.79 6.43 10.62; 3.15 3.46 12.20; -2.84 6.37 13.80; -1.00 5.54 15.49; 2.16 6.44 6.00; 1.17 4.45 7.42; 2.17 6.43 9.05; 1.17 4.46 10.63; 2.17 6.43 12.21; 1.14 4.50 13.81; 3.08 3.43 15.22; -0.81 5.45 6.00; -1.80 3.46 7.42; -0.81 5.44 9.05; -1.80 3.46 10.62; -0.81 5.45 12.21; -1.81 3.46 13.79; 0.26 2.60 15.33"}, "run_times": ["structure search with the learned potential PET-MAD and D3 (125 atoms): 251 s on 16 vCPUs (Intel Xeon).", "r²SCAN+rVV10 relaxation of the stack in our DFT code (125 atoms): 1,186 s on 16 vCPUs (AMD EPYC).", "r²SCAN+rVV10 gating of the stack with frozen ions in our DFT code (125 atoms): 1,203 s on 16 vCPUs (Intel Xeon).", "r²SCAN+rVV10 gating of the stack with relaxed ions in our DFT code (125 atoms): 1,889 s on 32 vCPUs (AMD EPYC).", "r²SCAN+rVV10 dielectric response of the bulk crystal in our DFT code (12 atoms): 39 s on 16 vCPUs (AMD EPYC)."]}